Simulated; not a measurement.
{"series": "In in the voids of amorphous Ta–N", "what_changes": "the share of N", "about": "These values are gathered from the members' own records, and the series may have further members that aren't given here. A pair of members is compared in the methods that have both. The methods disagree on it if two put it in opposite orders, each by more than any stated margin, and it's otherwise too close to tell if one is within that margin. Signs are counted likewise. A percentage is null where the mean size is within the margin. Agreement between methods doesn't show that they're right.", "quantities": [{"quantity": "the mean solution energy of an extra atom that was put into a void, against its element, in eV", "methods_and_checks": ["Plane-wave PAW DFT, on paths that a learned potential proposed, in cells of 100 to 120 atoms that learned potentials quenched. The other methods are single points on them, and PBEsol's and RPBE's are scaled to their own volumes. This missed its check. It rests on three loose measurements of Cu's activation energy, with a mark of 25% on average. The last probably includes the energy of solution, and our mean top over the element is 58% under it. We found no value that we could use for amorphous Ta–N, Ta–Si–N, Ti–Si–N, W–N or a carbide. In 32 scored cases in metallic glasses the same barrier was on average 53% off, and too low in all. So these single hops' barriers and rates shouldn't be taken for those of long-range diffusion. No solution energy was checked. Sites differ, so in nitrides and carbides a case's mean solution energy has a standard error of about 0.24 eV (34% of its typical size), and its mean barrier one of 0.23 eV (18%). In other hosts those are 0.16 eV (26%) and 0.18 eV (16%)."], "members": [{"member": "amorphous Ta₄N", "r²SCAN": 0.46, "PBEsol": 0.5, "RPBE": 0.73}, {"member": "amorphous Ta₂N", "note": "In 2 of 6 places it took a host atom's site. Its record has doubts on 2 of 6 places.", "r²SCAN": 1.42, "PBEsol": 1.2, "RPBE": 1.58}, {"member": "amorphous TaN", "note": "Its record has doubts on 2 of 6 places.", "r²SCAN": 2.0, "PBEsol": 1.64, "RPBE": 2.19}, {"member": "amorphous Ta₄N₅", "note": "Its record has doubts on 2 of 6 places.", "r²SCAN": 1.85, "PBEsol": 1.47, "RPBE": 2.1}], "agreement": {"margin": 0.05, "all methods": {"on_each_member's_sign": {"agree": 4, "disagree": 0}, "on_each_pair's_order": {"agree": 6, "disagree": 0}}, "PBEsol against r²SCAN": {"on_each_member's_sign": {"agree": 4, "disagree": 0}, "on_each_pair's_order": {"agree": 6, "disagree": 0}, "mean_difference": -0.23, "mean_absolute_difference_as_percent_of_the_mean_size": 17.5, "mean_absolute_difference_in_changes_between_members_as_percent_of_their_mean_size": 27.7}, "RPBE against r²SCAN": {"on_each_member's_sign": {"agree": 4, "disagree": 0}, "on_each_pair's_order": {"agree": 6, "disagree": 0}, "mean_difference": 0.218, "mean_absolute_difference_as_percent_of_the_mean_size": 15.2, "mean_absolute_difference_in_changes_between_members_as_percent_of_their_mean_size": 7.7}}}, {"quantity": "the mean barrier of the lowest single hop that was found from where it came to rest, in eV", "methods_and_checks": ["Plane-wave PAW DFT, on paths that a learned potential proposed, in cells of 100 to 120 atoms that learned potentials quenched. The other methods are single points on them, and PBEsol's and RPBE's are scaled to their own volumes. This missed its check. It rests on three loose measurements of Cu's activation energy, with a mark of 25% on average. The last probably includes the energy of solution, and our mean top over the element is 58% under it. We found no value that we could use for amorphous Ta–N, Ta–Si–N, Ti–Si–N, W–N or a carbide. In 32 scored cases in metallic glasses the same barrier was on average 53% off, and too low in all. So these single hops' barriers and rates shouldn't be taken for those of long-range diffusion. No solution energy was checked. Sites differ, so in nitrides and carbides a case's mean solution energy has a standard error of about 0.24 eV (34% of its typical size), and its mean barrier one of 0.23 eV (18%). In other hosts those are 0.16 eV (26%) and 0.18 eV (16%)."], "members": [{"member": "amorphous Ta₄N", "r²SCAN": 2.22, "PBEsol": 2.14, "RPBE": 2.07}, {"member": "amorphous Ta₂N", "note": "In 2 of 6 places it took a host atom's site. Its record has doubts on 2 of 6 places.", "r²SCAN": 1.95, "PBEsol": 1.91, "RPBE": 1.79}, {"member": "amorphous TaN", "note": "5 of 6 places gave a value. Its record has doubts on 2 of 6 places.", "r²SCAN": 3.36, "PBEsol": 3.51, "RPBE": 3.06}, {"member": "amorphous Ta₄N₅", "note": "Its record has doubts on 2 of 6 places.", "r²SCAN": 1.71, "PBEsol": 1.54, "RPBE": 1.55}], "agreement": {"margin": 0.05, "all methods": {"on_each_member's_sign": {"agree": 4, "disagree": 0}, "on_each_pair's_order": {"agree": 6, "disagree": 0}}, "PBEsol against r²SCAN": {"on_each_member's_sign": {"agree": 4, "disagree": 0}, "on_each_pair's_order": {"agree": 6, "disagree": 0}, "mean_difference": -0.035, "mean_absolute_difference_as_percent_of_the_mean_size": 4.8, "mean_absolute_difference_in_changes_between_members_as_percent_of_their_mean_size": 19.2}, "RPBE against r²SCAN": {"on_each_member's_sign": {"agree": 4, "disagree": 0}, "on_each_pair's_order": {"agree": 6, "disagree": 0}, "mean_difference": -0.193, "mean_absolute_difference_as_percent_of_the_mean_size": 8.3, "mean_absolute_difference_in_changes_between_members_as_percent_of_their_mean_size": 8.6}}}, {"quantity": "the mean energy at that hop's top, against the guest's element, in eV", "methods_and_checks": ["Plane-wave PAW DFT, on paths that a learned potential proposed, in cells of 100 to 120 atoms that learned potentials quenched. The other methods are single points on them, and PBEsol's and RPBE's are scaled to their own volumes. This missed its check. It rests on three loose measurements of Cu's activation energy, with a mark of 25% on average. The last probably includes the energy of solution, and our mean top over the element is 58% under it. We found no value that we could use for amorphous Ta–N, Ta–Si–N, Ti–Si–N, W–N or a carbide. In 32 scored cases in metallic glasses the same barrier was on average 53% off, and too low in all. So these single hops' barriers and rates shouldn't be taken for those of long-range diffusion. No solution energy was checked. Sites differ, so in nitrides and carbides a case's mean solution energy has a standard error of about 0.24 eV (34% of its typical size), and its mean barrier one of 0.23 eV (18%). In other hosts those are 0.16 eV (26%) and 0.18 eV (16%)."], "members": [{"member": "amorphous Ta₄N", "r²SCAN": 2.67, "PBEsol": 2.64, "RPBE": 2.8}, {"member": "amorphous Ta₂N", "note": "In 2 of 6 places it took a host atom's site. Its record has doubts on 2 of 6 places.", "r²SCAN": 3.37, "PBEsol": 3.11, "RPBE": 3.36}, {"member": "amorphous TaN", "note": "5 of 6 places gave a value. Its record has doubts on 2 of 6 places.", "r²SCAN": 5.32, "PBEsol": 5.12, "RPBE": 5.27}, {"member": "amorphous Ta₄N₅", "note": "Its record has doubts on 2 of 6 places.", "r²SCAN": 3.56, "PBEsol": 3.02, "RPBE": 3.65}], "agreement": {"margin": 0.05, "all methods": {"on_each_member's_sign": {"agree": 4, "disagree": 0}, "on_each_pair's_order": {"agree": 5, "disagree": 1}}, "PBEsol against r²SCAN": {"on_each_member's_sign": {"agree": 4, "disagree": 0}, "on_each_pair's_order": {"agree": 5, "disagree": 1}, "mean_difference": -0.258, "mean_absolute_difference_as_percent_of_the_mean_size": 6.9, "mean_absolute_difference_in_changes_between_members_as_percent_of_their_mean_size": 19.5}, "RPBE against r²SCAN": {"on_each_member's_sign": {"agree": 4, "disagree": 0}, "on_each_pair's_order": {"agree": 6, "disagree": 0}, "mean_difference": 0.04, "mean_absolute_difference_as_percent_of_the_mean_size": 1.9, "mean_absolute_difference_in_changes_between_members_as_percent_of_their_mean_size": 7.9}}}]}